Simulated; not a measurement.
{"formula": "Ba2Ir3O10", "space_group": "C2/m", "property": "orbital make-up of the electronic states", "method": {"name": "r²SCAN, with Löwdin's projections of the states", "program": "our DFT code", "known_error": "In our tests on 61 crystals, our DFT code and VASP agreed within 0.05 eV on a centre and 1 point on a share nine times in ten, but another choice of orbitals often changes a share by 10 to 60% of itself, and typically moves a centre by 0.1 eV, or by 0.3 for an early metal's d and 0.7 for a metal's p."}, "notes": ["Our DFT code projects the states on free atoms' orbitals, made orthogonal by Löwdin's method, and our own script averages over energy, so counts and shares are approximate.", "A shell's centre is the mean energy of the middle 80% of its filled states, over all its element's atoms, and its marks are the means around their 10% and 90% points. Its count includes its share of the bonds, so a formally empty shell has one too.", "What a shell has below the lowest energy that is counted, as in the 2s bands of N, O and F, is left out, so its count can be short.", "Energies are from the Fermi level, and states are counted down to −12 eV, or −17 for Ba 5p. A shell may have gaps between its marks, so its centre is a mean and needn't be a level. Weight in a distant band can pull a mark far out, and the centre too.", "Densities of states are of both spins, and are converged to about 5%, except beside narrow peaks and in dips. Those at the Fermi level are averaged over about 0.1 eV, so beside a steep edge they take in its tail.", "The rest of the states lies in shells that aren't named, such as most elements' outer s, or in no orbital, as between the atoms. Most metals' empty p shells aren't projected on, so their neighbours' counts and shares take in part of that weight.", "The empty d shell of Ba is projected on for the shares, and not for the counts.", "The d shell of Ba is wide enough to take in part of the neighbours' states, so its weight at the Fermi level can be too high.", "These states are calculated without spin–orbit coupling, which would split Ba 5p and Ir 5d.", "The remaining notes are on the crystal's structure and ground state.", "Without a U, r²SCAN can turn an insulating oxide or halide with moments into a metal.", "The magnetic orders were compared without spin–orbit coupling, which is strong on Ir, and can change which is lowest.", "r²SCAN can give a metal moments that are too large, or that the real one lacks, and can choose the wrong order."], "caution": "The crystal's structure or ground state is in some doubt; see the notes after the results.", "values": {"filled_shells": {"Ba 5p": {"electrons_per_atom": 5.9, "centre_eV": -11.4, "lower_mark_eV": -11.6, "upper_mark_eV": -9.9}, "Ir 5d": {"electrons_per_atom": 6.3, "centre_eV": -4.71, "lower_mark_eV": -7.7, "upper_mark_eV": -0.6}, "O 2p": {"electrons_per_atom": 4.9, "centre_eV": -3.9, "lower_mark_eV": -7.4, "upper_mark_eV": -1.2}}, "states_at_the_fermi_level_per_eV_per_atom": 0.17, "mean_states_per_eV_per_atom_in_ranges_from_the_fermi_level": {"−1.5 to 0 eV": 0.5, "−0.3 to 0 eV": 0.41, "0 to 0.3 eV": 0.14, "0 to 1.5 eV": 0.31}, "shares_at_the_fermi_level_percent": {"O 2p": 48, "Ir 5d": 48, "Ba 5d": 2, "the rest": 3}, "states_at_the_fermi_level_per_eV_per_atom_of_its_element": {"Ba 5d": 0.027, "Ir 5d": 0.41, "O 2p": 0.12}}, "structure": {"cell": {"a": 18.256, "b": 6.082, "c": 7.629, "beta": 112.65}, "sites": [["Ba", "4i", 0.114, 0, 0.7195], ["Ba", "4i", 0.2154, 0, 0.3035], ["Ir", "4g", 0, 0.2474, 0], ["Ir", "4i", 0.3226, 0, 0.9846], ["Ir", "4i", 0.4211, 0, 0.5332], ["O", "4e", 0.25, 0.25, 0], ["O", "4h", 0, 0.295, 0.5], ["O", "4i", 0.022, 0, 0.1752], ["O", "4i", 0.2707, 0, 0.7288], ["O", "4i", 0.3675, 0, 0.2613], ["O", "4i", 0.4754, 0, 0.816], ["O", "8j", 0.1087, 0.2555, 0.017], ["O", "8j", 0.1428, 0.2703, 0.4574]], "relaxed_in": "r²SCAN", "starting_structure": "a calculated one from the Alexandria database"}, "ground_state": {"method": "r²SCAN", "program": "our DFT code", "energy_above_hull_meV_per_atom": 28, "magnetic_order": "antiferromagnetic"}, "notes_on_the_results": {"notes": ["Within 1.5 eV of the Fermi level the density of states, per eV and atom and averaged over about 0.1 eV, is highest (0.66) at −0.30 eV. Unaveraged, it is under 0.002, as in a gap or a very light band, from about +1.22 to +1.48 eV.", "The remaining notes are on the crystal's structure and ground state.", "In its magnetic order, a distortion shifts atoms by up to 0.01 Å, which is averaged out in the structure that is given.", "Spin–orbit coupling takes the ground state's density of states at the Fermi level from 0.17 to 0.29 per eV per atom."]}, "run_times": {"this_property": ["Our DFT code, r²SCAN single point with density of states, 2 runs (60 atoms, 100 k-points, 448-point k-mesh for the density of states, spin-polarised): 17 to 18 min each on 16 vCPUs (AMD EPYC).", "Of these, the runs added for the analysis of the shells (methods run: r²SCAN) used 4.8 vCPU-hours.", "Of these, the runs added for the analysis of the Fermi level (methods run: r²SCAN) used 4.6 vCPU-hours.", "A calculation may also rest on runs that weren't added for it."]}}